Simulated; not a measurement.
{"formula": "YPO4", "space_group": "I4_1/amd", "property": "point defect", "of": {"defect": "C on O's site"}, "method": {"name": "HSE06 supercell at one k-point, with the atoms held where r²SCAN left them after a search in PBEsol, and corrected for its size", "program": "VASP 6.6.1, with our DFT code for the band gap and the permittivities, and pydefect 0.10.1 for the correction", "known_error": "Only two deep acceptors' levels were checked, which were 0.06 and 0.13 eV deeper than measured."}, "notes": ["Charges from +4 to −2 were calculated, in a supercell of 72 atoms whose images lie 9.8 Å apart. There, at one mean-value k-point, away from Γ, VASP relaxed 23 defect structures with PBEsol, and then, with r²SCAN, the best at each charge that the defect held. A relaxation stops, often at its first step in the second functional, once it is predicted to gain under 4 meV more in the first or 8 meV in the second, and that gain is counted. One that runs out of steps may have up to 50 meV left. The size correction (after Kumagai and Oba) uses a static permittivity of 8.2 to 9.3 by axis.", "The remaining notes are on the crystal's structure and ground state.", "The gap in r²SCAN is typically 20 to 30% too narrow, by our tests."], "caution": "Some of these results are doubtful; see the notes after them.", "values": {"host_band_gap_eV": 7.82, "stable_charges": [4, 2, 0, -1, -2], "further_charges_may_be_stable": true, "transition_levels": [{"charges": "+4/+2", "above_valence_band_eV": 1.43, "below_conduction_band_eV": 6.4}, {"charges": "+2/0", "above_valence_band_eV": 2.21, "below_conduction_band_eV": 5.61}, {"charges": "0/-1", "above_valence_band_eV": 4.14, "below_conduction_band_eV": 3.69}, {"charges": "-1/-2", "above_valence_band_eV": 5.23, "below_conduction_band_eV": 2.6}]}, "structure": {"origin_choice": 2, "cell": {"a": 6.904, "c": 6.026}, "sites": [["Y", "4a", 0, 0.75, 0.125], ["P", "4b", 0, 0.25, 0.375], ["O", "16h", 0, 0.0754, 0.2157]], "relaxed_in": "r²SCAN", "starting_structure": "a measured one from the Crystallography Open Database"}, "ground_state": {"method": "r²SCAN", "program": "our DFT code", "energy_above_hull_meV_per_atom": 0, "magnetic_order": "none"}, "notes_on_the_results": {"notes": ["VASP then ran HSE06 on seven of the defect's structures and on the perfect cell, with the atoms held. Those are the states that were stable in r²SCAN or might become so, and the hybrid hasn't tested any other charge. The valence-band top is the perfect cell's highest level, moved by r²SCAN's step from its k-point to the true top, and the gap of 7.8 eV is HSE06's by our DFT code.", "As the Fermi level rises through the gap, the defect's charge goes from +4 to +2, then 0, then −1, then −2. (+4/+2) lies 1.43 eV above the valence-band top and 6.40 eV below the conduction-band bottom. It takes more than one electron at once (negative U), and there the charge +3 lies 0.80 eV higher. (+2/0) lies 2.21 eV above the valence-band top and 5.61 eV below the conduction-band bottom. It takes more than one electron at once (negative U), and there the charge +1 lies 0.60 eV higher. (0/−1) lies 4.14 eV above the valence-band top and 3.69 eV below the conduction-band bottom. (−1/−2) lies 5.23 eV above the valence-band top and 2.60 eV below the conduction-band bottom.", "Counting from the valence-band top, the study from r²SCAN's energies, in the same gap, has (+4/+2) at 1.38 eV; (+2/0) at 2.00 eV; (0/−1) at 4.14 eV; (−1/−2) at 5.24 eV.", "At a charge of −2, it has 1 P at 1.60 Å and 2 Y at 2.18 to 2.26 Å, where O had 1 P at 1.54 Å and 2 Y at 2.31 to 2.38 Å. At a charge of −1, with one unpaired electron and 75% of the atoms' spin on one C, it has 1 P at 1.65 Å and 2 Y at 2.28 to 2.39 Å, where O had 1 P at 1.54 Å and 2 Y at 2.31 to 2.38 Å. At a charge of 0, with two unpaired electrons and 70% of the atoms' spin on one C, it has 1 P at 1.71 Å and 2 Y at 2.37 to 2.52 Å, where O had 1 P at 1.54 Å and 2 Y at 2.31 to 2.38 Å. At a charge of +2, it has 2 O at 1.55 Å, 1 P at 1.84 Å and 1 Y at 2.33 Å, where O had 1 P at 1.54 Å and 1 Y at 2.31 Å, and lies 0.9 Å off the site, and 2 O atoms have moved 0.8 Å towards the defect's site. At a charge of +4, it has 2 O at 1.37 Å, where O had 1 P at 1.54 Å and 1 Y at 2.31 Å (of which 1 Y is now 2.99 Å away and 1 P is now 3.31 Å away), and lies 1.9 Å off the site, and one P atom has moved 1.0 Å away from the defect's site.", "No charge more positive than +4 was calculated, though it may reach one, so a level may be missing. Each charge's spin was chosen at a k-point that splits degenerate levels, and in PBEsol unless another came close there, so a higher one may be the true one. Only the nearest neighbours are listed, so longer bonds may be left out.", "HSE06 often makes so wide a gap too narrow, by a few tenths of an eV or, in the widest, by over 2 eV, so levels may lie further from one edge or both than is given, and one just inside the true gap may be missed.", "The remaining notes are on the crystal's structure and ground state.", "Learned potentials relaxed some other structures of this formula and put them higher, and DFT didn't calculate them, so one may still be lower."]}, "run_times": {"this_property": ["Our DFT code, r²SCAN single point (12 atoms, 4×4×4 k-mesh): 6 s on 4 vCPUs (AMD EPYC).", "Our DFT code, HSE06 single point with band energies (12 atoms, 32 k-points, bands at 3 k-points): 19 s on 16 vCPUs (AMD EPYC).", "Our DFT code, r²SCAN single point with band energies (12 atoms, 5×5×5 k-mesh, bands at 4 k-points): 7 s on 4 vCPUs (AMD EPYC).", "Our DFT code, r²SCAN DFPT Γ-point phonons, permittivity and Born charges with their ground state (12 atoms, 4×4×4 k-mesh, further k-points of its own for the field's response): 24 s on 16 vCPUs (Intel Xeon).", "pydefect, finite-size charge corrections, 30 runs: 2 to 3 s each on 4 vCPUs (AMD EPYC), summing to 68 s.", "Its runs, timed or not, include those on the perfect crystal, and the semilocal search for the defect's structures."]}}